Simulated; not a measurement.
{"formula": "Cu3NbSe4", "space_group": "P-43m", "property": "each d shell's own U and V, and the gap and moments with them", "method": {"name": "linear response for U and V, starting from the crystal as relaxed in r²SCAN", "program": "dft", "settings": {"element": "Nb"}, "run_in": "PBEsol+U+V", "as_run": ["The DFT code calculated U and V by linear response in PBEsol, without spin and with no atom moved, and repeated that until they were self-consistent."], "by_quantity": ["band gap: PBEsol with its own U and V"], "in_general": "U, the repulsion within a d shell, and V, that with the ligands' p shells, come from their occupations' response to shifted levels, self-consistently in PBEsol, on the ground state's structure and magnetic order. A U belongs to its functional and orbitals, here the 2+ ions'. Gaps missed measured ones by 0.7 eV on average. A 3d oxide's valence top can be falsely O p, as in LiCoO₂. The DFT code calculates the states, their responses and each U and V. Our own scripts take means, gaps and orbitals' shares from its outputs, and the middle of any V that it gives only as a range.", "caveats": ["U and V are calculated, but the orbitals on which they act were chosen here partly for giving gaps nearer to some measured ones, perhaps including this crystal's."]}, "notes": ["The DFT code calculated U and V by linear response in PBEsol, without spin and with no atom moved, and repeated that until they were self-consistent.", "The d shell is full on Cu, which gets no U, since a full shell barely responds."], "values": {"mean_U_by_linear_response_in_eV": 3.11, "mean_V_to_the_ligands_by_linear_response_in_eV": 0.16, "band_gap_by_PBEsol+U+V_in_eV": 1.48, "largest_moment_of_an_atom_by_PBEsol+U+V_in_μB": 0, "d_share_of_the_valence-band_top_by_PBEsol+U+V_in_%": 38}, "structure": {"cell": {"a": 5.663}, "sites": [["Cu", "3c", 0, 0.5, 0.5], ["Nb", "1b", 0.5, 0.5, 0.5], ["Se", "4e", 0.2505, 0.2505, 0.2505]], "relaxed_in": "r²SCAN", "starting_structure": "a calculated one from the Materials Project"}, "notes_on_the_results": {"notes": ["U: Nb 3.11 eV. V: Nb–Se 0.16 eV at 2.45 Å.", "Raising the d levels of one Nb atom drives electrons out of its shell at 0.880 per eV with the potential held, and at 0.231 once the other electrons have responded. U is roughly the difference of those two rates' reciprocals.", "Occupations of the natural d orbitals, out of 1: Nb, 3.77 electrons, 0.40 × 3, 0.34 × 2 of each spin.", "Band gap: U and V give 1.48 eV, the same U alone gives 1.44 eV, and plain PBEsol gives 1.34 eV.", "Within 0.3 eV of the k-mesh's band edges, the valence band is 59% Se p and 38% Cu d, and the conduction band 53% Nb d, 23% Se p and 13% Cu d. Here d is counted on the 2+ ions' orbitals."]}, "run_times": {"this_calculation": ["PBEsol+U+V self-consistent Hubbard parameters by DFPT with ground states and bands (8 atoms, 2×2×2 k-mesh, 4-point q-mesh): 71 s on 16 vCPUs (AMD EPYC)."]}}